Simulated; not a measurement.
{"formula": "Cs2NpBr2Cl4", "space_group": "I4/mmm", "property": "Bader charges", "method": {"name": "r²SCAN+U (U = 1 eV on Np), with Bader's analysis of the density", "program": "our DFT code", "known_error": "In our tests on over 100 crystals, our DFT code's and VASP's mean charges of an element differed by 0.01 e in the median, and by about 0.3 e at most, in perchlorates, where our DFT code's match a calculation with all the electrons."}, "notes": ["A Bader charge is not an oxidation state: in a salt it's usually smaller, and in an alloy it also counts how the atoms share the space.", "Our own script averages the atoms' charges, and gives any maximum of the density on a bond between two like atoms of a non-metal or metalloid to those atoms.", "The values leave out spin–orbit coupling.", "The remaining notes are on the crystal's structure and ground state.", "The ground state's moments on neptunium are the spins alone, without the orbital moments that spin–orbit coupling brings. The real moments on neptunium, and their order, may be quite different, or they may vanish.", "With spin–orbit coupling a gap in r²SCAN+U is usually too narrow, so it needn't be nearer the real one than the gap without.", "r²SCAN+U can choose the wrong magnetic order, or give one to a crystal that really has none."], "caution": "The crystal's structure or ground state is in some doubt; see the notes after the results.", "structure": {"cell": {"a": 7.714, "c": 10.836}, "sites": [["Cs", "4d", 0, 0.5, 0.25], ["Np", "2a", 0, 0, 0], ["Br", "4e", 0, 0, 0.2561], ["Cl", "8h", 0.239, 0.239, 0]], "relaxed_in": "r²SCAN+U (U = 1 eV on Np)", "starting_structure": "a calculated one from the Alexandria database"}, "values": {"mean_charges_e": {"Cs": 0.89, "Np": 2.27, "Br": -0.65, "Cl": -0.69}, "mean_basin_volumes_Å3": {"Cs": 40.0, "Np": 18.4, "Br": 40.5, "Cl": 35.2}}, "ground_state": {"method": "r²SCAN+U", "program": "our DFT code", "energy_above_hull_meV_per_atom": 4, "magnetic_order": "antiferromagnetic", "kind_of_order_is_decided_in_this_method": false}, "notes_on_the_results": {"notes": ["The remaining notes are on the crystal's structure and ground state.", "The magnetic order is undecided, since the lowest states are too close to rank with confidence. The spins lie 7.7 Å or more apart and hardly couple, so they would be paramagnetic at all but the lowest temperatures.", "The gap depends on the order: in r²SCAN+U and on the same k-points, another state, with a net moment of 3.0 μB per formula unit, has a gap that is 0.14 eV narrower."]}, "run_times": {"this_property": ["Our DFT code, r²SCAN+U single point with Bader charges (18 atoms, 64 k-points, spin-polarised): 37 s on 16 vCPUs (Intel Xeon)."]}}